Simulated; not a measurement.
{"formula": "TiWCr4", "space_group": "F-43m", "property": "optical response and colour of a metal", "method": {"name": "r²SCAN", "program": "dft", "known_error": "In our tests on 21 metals, its reflectance near 633 nm missed the measured one by 4 percentage points in the median, but by 19 to 28 in copper, TiN and AuAl₂, and in an earlier test by 38 in VN."}, "notes": ["The spectrum is that of independent particles, without local fields or spin–orbit coupling. The free electrons' damping isn't calculated, but taken as 0.1 eV. The transitions between bands are smeared by 0.1 eV, and their lifetimes, which would smooth peaks and dips, are left out.", "A reflectance is a flat surface's at normal incidence, and the colour is that of its mirror reflection in daylight. They and ε are means over polarisations. The film is free-standing and has that mean ε, and the sunlight is AM1.5G. The sphere is far smaller than the wavelength, and a value for a range is a mean over photon energy.", "The lowest plasmon is taken as the first energy at which ε₁ rises through zero with an ε₂ under 2, or under 5 if that zero is sharp. The strongest peak of energy loss can lie far higher. Over 8 eV ε₁ often grazes zero, so the plasmon can be many eV wide, and another zero could have counted. Its energy hasn't been tested against measurement.", "The remaining notes are on the crystal's structure and ground state.", "r²SCAN puts the magnetic metals Cr, Fe and Co too low in energy beside many of their compounds, so one that has been made can seem unstable, most of all where that element is among its competing phases."], "values": {"unscreened_plasma_energy_of_free_electrons_eV": 4.1, "lowest_plasmon_eV": 10.34, "interband_onset_eV": null, "reflectance_percent": {"450 nm": 60, "550 nm": 66, "633 nm": 66, "650 nm": 66}, "permittivity_at_633_nm": {"ε1": 11, "ε2": 55}, "interband_ε2": {"0.5 eV": 57, "0.75 eV": 33, "1 eV": 25, "1.25 eV": 32, "1.5 eV": 35, "2 eV": 54, "3 eV": 25, "5 eV": 13}, "colour_CIELAB": {"L*": 85, "a*": -2, "b*": 4, "C*": 5}, "sunlight_absorbed_by_an_opaque_piece_percent": 38, "daylight_through_a_10_nm_film_percent": 8, "absorption_of_a_small_sphere_in_water_um2_per_um3": {"400 to 700 nm": 7.8, "700 to 1350 nm": 2.5}, "mean_interband_ε2_from_800_to_2500_nm": 34}, "structure": {"cell": {"a": 6.786}, "sites": [["Ti", "4a", 0, 0, 0], ["W", "4c", 0.25, 0.25, 0.25], ["Cr", "16e", 0.6248, 0.6248, 0.6248]], "relaxed_in": "r²SCAN", "starting_structure": "a calculated one from the Alexandria database"}, "ground_state": {"method": "r²SCAN", "program": "dft", "energy_above_hull_meV_per_atom": 162, "magnetic_order": "none"}, "notes_on_the_results": {"notes": ["The mean ε₁ first rises through zero at 0.79 eV, but with an ε₂ of 35 that is too damped to count as a plasmon. The lowest zero that is sharp, or has little loss, is the plasmon at 10.34 eV.", "Up to 8 eV, the mean ε₂ of the transitions between bands has local peaks of 56 at 1.9 eV and 27 at 4.3 eV. It is already over 1 at 0.3 eV, the lowest energy that is looked at, so no onset is given. A clear window, in which it stays under 1 just above the plasmon, is looked for only where the plasmon lies under 5 eV.", "Between 0.5 and 5 eV, a small sphere of it in water absorbs with its most prominent peak at 3.71 eV, where its cross-section for each volume is 23 μm² per μm³ and ε is −2.5 + 17i. The sphere's plasmon needs ε₁ near −3.5 and a small ε₂."]}, "run_times": {"this_property": ["r²SCAN single point with independent-particle optics (6 atoms, 9×9×9 k-mesh, 98 bands, k·p interpolation between the k-points): 35 s on 4 vCPUs (AMD EPYC)."]}}